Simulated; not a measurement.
{"fragment": "SiBr2Cl2", "formula": "SiBr2Cl2", "face": "tetragonal MoSi₂(110)", "about": "Part of a network of reactions for the thermal atomic layer deposition of MoSi2 on itself. The slab was cut from the crystal at rev-vdW-DF2's lattice (a = 3.215, c = 7.867 Å), and is 6.8 Å thick, with its lowest 50% of atoms held and Mo and Si outermost. In rev-vdW-DF2 its surface energy is 8% above that of the lowest face that was tried, (112), at chemical potentials midway between those of the film's equilibria with its two neighbouring solids. In rev-vdW-DF2's tests of this slab with Cl, CO and an adatom, a finer k-mesh than the energies' moved an energy of adsorption by up to 0.005 eV (0.2%), a wider cell (where the site was the same) by 0.007 eV (0.3%), and more held layers by 0.04 eV (2.1%), where the percentages are of those energies' mean size. The film is taken to be this form of the crystal, though it may grow in another, or be amorphous.", "method": "Plane-wave PAW DFT. rev-vdW-DF2 made the structures and vibrations, from starts that learned potentials proposed, and r²SCAN+rVV10, optB88-vdW and RPBE are single points on those structures. optB88-vdW is close kin to rev-vdW-DF2, so their agreement shows little, and RPBE has no dispersion, so it binds large fragments too weakly. A star marks what is adsorbed. Each fragment is alone in its cell on a clean face, where a film that grows is crowded and rough. Energies are electronic, with no zero-point energy unless they say so. The slab is Mo28Si56, with its lowest 42 atoms held, in a cell of 1.25 nm² by 25 Å, with a dipole correction. Its k-mesh is 2×2 shifted for structures and 3×3 for energies, which are extrapolated from a Gaussian smearing of 0.2 eV. Each energy had a search for lower electronic states. rev-vdW-DF2's also tested for a magnet, and the other methods have spin only where it found one. Free molecules and solids were relaxed in rev-vdW-DF2 too, in cells and meshes of their own, and each method has one cutoff for them and the slab. Atoms count as bonded within 1.22 times the sum of their covalent radii plus 0.1 Å, and hollows of different stacking aren't told apart. Wavenumbers are with the slab held still, so by the reduced mass the stretch of a bond to one of its atoms is too low, by up to about half where that atom is much the lighter.", "search": "The learned potential PET-MAD relaxed 112 starts, which were made by bringing the free molecule down onto the face, and as that could put its centre on the slab, 72 more that were docked. It then tried 96 changes to the lowest. Another learned potential relaxed 144 more starts. DFT relaxed 2 of the proposed structures.", "known_errors": ["Against 9 binding energies of H, O and small molecules on Ru, Rh and Ir, derived from measurements, the mean absolute error was 0.33 eV (29% of the mean size) in rev-vdW-DF2, 0.49 (43%) in r²SCAN+rVV10, 0.33 (29%) in optB88-vdW and 0.29 (25%) in RPBE. In rev-vdW-DF2, all of them were too strong. RPBE's error is mostly that of NH₃ and two alkanes, which it binds too weakly or not at all. In rev-vdW-DF2, 7 differences between them of over 0.2 eV (0.61 on average) were 25% off, and 100% had the right sign. So rev-vdW-DF2 missed our pass mark (0.2 eV and 25%, with differences under 50% off and 85% right in sign). Trends between faces are barely tested. No measured case had a halogen, a precursor or a large ligand, or was on Mo or a compound.", "A random 75 early fragments were searched again, about three times as hard and from another seed. In rev-vdW-DF2 that found a state over 0.1 eV lower (3% of a mean formation energy) in 6 of them, by at most 0.8 eV. The larger ones among them had had about 50 to 65 starts on PET-MAD, where later ones have 112."], "adsorption_energy_eV": {"reaction": "SiBr2Cl2(g) → SiBr2Cl2*", "rev-vdW-DF2": -2.28, "r²SCAN+rVV10": -2.1, "optB88-vdW": -2.31, "RPBE": -0.76, "range": "1.55 eV, 83% of their mean size (0.21 eV without RPBE)", "signs": "agree"}, "formation_energy_eV": {"reaction": "2 HCl(g) + SiH4(g) + 2 HBr(g) → SiBr2Cl2* + 4 H2(g)", "rev-vdW-DF2": -5.34, "r²SCAN+rVV10": -5.32, "optB88-vdW": -5.47, "RPBE": -3.44, "range": "2.03 eV, 41% of their mean size (0.15 eV without RPBE)", "signs": "agree"}, "desorption": {"about": "Whole, by detailed balance with an ideal gas, assuming that every collision sticks with no barrier, on 15 sites a nm². It may react sooner. The adsorbate's atoms vibrate harmonically on a rigid slab, with imaginary modes and those under 50 cm⁻¹ raised to that, which understates the entropy of what is loosely bound.", "°C": [200, 300, 400], "rev-vdW-DF2_zero_point_change_on_adsorbing_eV": -0.02, "free_energy_of_adsorption_at_10_Pa_eV": {"rev-vdW-DF2": [-0.98, -0.72, -0.47], "r²SCAN+rVV10": [-0.8, -0.55, -0.29], "optB88-vdW": [-1.01, -0.75, -0.5], "RPBE": [0.54, 0.8, 1.05]}, "log10_rate_constant_per_s": {"rev-vdW-DF2": [-6.7, -2.7, 0.1], "r²SCAN+rVV10": [-4.9, -1.1, 1.4], "optB88-vdW": [-7.0, -2.9, -0.1], "RPBE": [9.4, 10.7, 11.5], "range": [16.4, 13.6, 11.6], "range_without_RPBE": [2.1, 1.8, 1.5]}}, "in_rev-vdW-DF2": {"bonded": "Si to 1 Si; Cl to 1 Mo; Br to 1 Mo (×2)", "bonds_to_the_slab_Å": {"Si2–Si(s)": [2.5], "Cl3–Mo(s)": [2.57], "Br4–Mo(s)": [2.67], "Br5–Mo(s)": [2.67]}, "own_bonds_Å": {"Cl1–Si2": 2.1, "Si2–Cl3": 2.32, "Si2–Br4": 2.55, "Si2–Br5": 2.56}, "bader_charge_e": -0.85, "bader_charges_e": {"Cl1": -0.71, "Si2": 1.47, "Cl3": -0.64, "Br4": -0.49, "Br5": -0.49}, "work_function_eV": {"clean": 4.45, "with_it": 5.05}, "d_band_centre_of_the_bonded_atoms_when_clean_eV": -0.11, "largest_move_of_a_slab_atom_Å": 0.18, "wavenumbers_cm-1": "35 39 63 67 67 113 115 135 145 151 184 212 241 285 494", "poses_and_their_eV_above_it_on_the_structures_mesh": [["Si to 1 Si; Cl to 1 Mo; Br to 1 Mo (×2)", 0.0], ["Cl to 1 Mo (×2); Si to 1 Si; Br to 1 Mo", 0.17]], "structure_Å": "Cl1 0.00 0.00 4.78; Si2 -0.03 0.00 2.67; Cl3 2.24 -0.43 2.52; Br4 -1.64 -1.98 2.61; Br5 -0.80 2.44 2.60; Si(s) -0.19 0.04 0.18; Mo(s) 2.43 -0.47 -0.04; Mo(s) -1.89 -1.98 -0.05; Mo(s) -1.02 2.54 -0.06"}, "run_times": ["a search for a fragment's poses with the learned potential PET-MAD (89 atoms): 947 s on 16 vCPUs (AMD EPYC).", "relaxations with a learned potential, and not DFT (89 atoms): 17 s on one shared H100.", "rev-vdW-DF2 relaxation of a slab, 3 runs (84 to 89 atoms): 23 to 81 s each on 16 vCPUs (AMD EPYC).", "rev-vdW-DF2 single point on a slab, with a search for lower electronic states, 3 runs (84 to 89 atoms): 23 to 313 s each on 16 vCPUs (AMD EPYC).", "r²SCAN+rVV10 single point on a slab, with a search for lower electronic states, 2 runs (84 to 89 atoms): 89 to 155 s each on 16 vCPUs (AMD EPYC).", "optB88-vdW single point on a slab, with a search for lower electronic states, 2 runs (84 to 89 atoms): 34 to 37 s each on 16 vCPUs (AMD EPYC).", "RPBE single point on a slab, with a search for lower electronic states, 2 runs (84 to 89 atoms): 37 to 70 s each on 16 vCPUs (AMD EPYC, Intel Xeon).", "rev-vdW-DF2 force constants of an adsorbate by finite differences in the DFT code (89 atoms): 303 s on 16 vCPUs (AMD EPYC)."]}